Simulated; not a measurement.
{"formula": "Ca3SiO5", "space_group": "R3m", "property": "dielectric response", "method": {"name": "r²SCAN perturbation theory, at 0 K", "program": "dft", "known_error": "In our tests against measurements, in r²SCAN, electronic permittivities of main-group and closed-shell compounds were typically 4% too high (65 crystals), and static ones under 20 were 4% off (85, mostly measured at room temperature)."}, "notes": ["The indices and the reflectance, at normal incidence, hold well below the gap and above the vibrations, and the polarisability is by Clausius and Mossotti's relation. A single permittivity is a mean over directions, and the single index and the reflectance follow from the mean electronic permittivity. The principal indices are listed lowest first, and the birefringence is their spread.", "Tensors have x along a and y in the plane of a and b, and a Born tensor is that of the atom at its site's listed position, with a row for each direction of the field. An element's sites are numbered in the structure's order.", "The listed frequencies are harmonic, at Γ and transverse, with each degenerate set given once. Stability away from Γ wasn't calculated.", "The static permittivity is for a cell that keeps its shape, so it leaves out any part from a piezoelectric strain.", "The remaining notes are on the crystal's structure and ground state.", "The gap in r²SCAN is typically 20 to 30% too narrow, by our tests."], "structure": {"cell": {"a": 7.028, "c": 25.458}, "sites": [["Ca", "9b", 0.158, 0.842, 0], ["Ca", "9b", 0.1745, 0.8255, 0.5463], ["Ca", "9b", 0.1749, 0.8251, 0.7792], ["Si", "3a", 0, 0, 0.2274], ["Si", "3a", 0, 0, 0.4492], ["Si", "3a", 0, 0, 0.6608], ["O", "3a", 0, 0, 0.0657], ["O", "3a", 0, 0, 0.291], ["O", "3a", 0, 0, 0.3862], ["O", "3a", 0, 0, 0.5955], ["O", "3a", 0, 0, 0.8141], ["O", "3a", 0, 0, 0.9413], ["O", "9b", 0.1256, 0.8744, 0.6833], ["O", "9b", 0.2061, 0.7939, 0.8748], ["O", "9b", 0.2084, 0.7916, 0.1393]], "relaxed_in": "r²SCAN", "starting_structure": "a calculated one from the Materials Project"}, "values": {"static_permittivity": 13.2, "electronic_permittivity": 3.09, "ionic_permittivity": 10.1, "refractive_index": 1.76, "principal_refractive_indices": [1.745, 1.762, 1.762], "birefringence": 0.017, "reflectance_below_the_gap": 0.075, "electronic_polarisability_Å3_per_formula_unit": 11.8, "static_permittivity_tensor": [[11.5, 0, 0], [0, 11.5, 0], [0, 0, 16.6]], "electronic_permittivity_tensor": [[3.11, 0, 0], [0, 3.11, 0], [0, 0, 3.05]], "born_charges_e": [{"site": "Ca1", "mean": 2.36, "tensor": [[2.52, -0.17, -0.01], [-0.17, 2.32, 0], [-0.01, 0.01, 2.25]]}, {"site": "Ca2", "mean": 2.36, "tensor": [[2.41, 0.03, 0.1], [0.03, 2.45, -0.06], [0.07, -0.04, 2.2]]}, {"site": "Ca3", "mean": 2.34, "tensor": [[2.36, -0.08, -0.26], [-0.08, 2.26, 0.15], [-0.19, 0.11, 2.39]]}, {"site": "Si1", "mean": 3.04, "tensor": [[3.15, 0, 0], [0, 3.15, 0], [0, 0, 2.83]]}, {"site": "Si2", "mean": 2.79, "tensor": [[2.8, 0, 0], [0, 2.8, 0], [0, 0, 2.78]]}, {"site": "Si3", "mean": 3.05, "tensor": [[3.06, 0, 0], [0, 3.06, 0], [0, 0, 3.02]]}, {"site": "O1", "mean": -2.27, "tensor": [[-2.23, 0, 0], [0, -2.23, 0], [0, 0, -2.34]]}, {"site": "O2", "mean": -1.94, "tensor": [[-1.72, 0, 0], [0, -1.72, 0], [0, 0, -2.37]]}, {"site": "O3", "mean": -1.88, "tensor": [[-1.63, 0, 0], [0, -1.63, 0], [0, 0, -2.37]]}, {"site": "O4", "mean": -1.98, "tensor": [[-1.69, 0, 0], [0, -1.69, 0], [0, 0, -2.57]]}, {"site": "O5", "mean": -2.25, "tensor": [[-2.34, 0, 0], [0, -2.34, 0], [0, 0, -2.05]]}, {"site": "O6", "mean": -2.19, "tensor": [[-2.08, 0, 0], [0, -2.08, 0], [0, 0, -2.4]]}, {"site": "O7", "mean": -1.95, "tensor": [[-2.3, 0.41, -0.23], [0.41, -1.83, 0.13], [-0.24, 0.14, -1.72]]}, {"site": "O8", "mean": -1.99, "tensor": [[-2.38, 0.43, -0.17], [0.43, -1.89, 0.1], [-0.25, 0.14, -1.7]]}, {"site": "O9", "mean": -1.9, "tensor": [[-2.2, 0.24, 0.11], [0.24, -1.92, -0.06], [0.1, -0.06, -1.59]]}], "infrared_active_frequencies_cm-1": [39, 95, 115, 119, 144, 153, 166, 172, 181, 184, 199, 211, 223, 242, 252, 252, 258, 271, 272, 294, 303, 316, 341, 341, 356, 372, 373, 396, 434, 439, 441, 505, 512, 527, 532, 541, 547, 810, 859, 885, 893, 915, 919, 941, 947, 1037], "permittivity_that_each_adds": [0.6, 0.13, 0.65, 0.0, 0.15, 2.96, 0.54, 0.27, 0.25, 0.24, 0.05, 0.0, 0.08, 0.03, 0.13, 1.25, 0.14, 0.26, 0.39, 0.0, 0.0, 0.42, 0.21, 0.03, 0.0, 0.0, 0.58, 0.02, 0.03, 0.07, 0.01, 0.07, 0.11, 0.03, 0.01, 0.0, 0.02, 0.02, 0.0, 0.0, 0.02, 0.03, 0.2, 0.03, 0.07, 0.0], "other_optical_frequencies_cm-1": [53, 112, 190, 230, 289, 359], "highest_polar_longitudinal_frequency_cm-1": 1038}, "measured": ["Measured: refractive index 1.723 (hatrurite, at 589 nm, in the basal plane).", "Measured: refractive index 1.722 (hexagonal, at 589 nm, in the basal plane).", "Measured: refractive index 1.718 (hatrurite, at 589 nm, along c).", "Measured: size of the birefringence 0.006 (hatrurite, at 589 nm, approximate value, natural mineral)."], "ground_state": {"method": "r²SCAN", "program": "dft", "energy_above_hull_meV_per_atom": 60, "magnetic_order": "none"}, "notes_on_the_results": {"notes": ["Of the 10.1 that the ions add to the mean permittivity, 2.96 comes from the vibration at 153 cm⁻¹ (kinetic energy 50% Ca, 40% O and 10% Si) and 1.25 from that at 252 cm⁻¹ (54% Ca, 36% O and 11% Si). The lowest vibration that adds 0.1 or more is at 39 cm⁻¹ (71% O and 29% Ca), and adds 0.60. The polar vibrations' mean frequency, weighted by what each adds and taken over inverse squares, is 122 cm⁻¹.", "The lowest optical vibration's kinetic energy is 71% O and 29% Ca, and the highest one's 62% O and 37% Si.", "The remaining notes are on the crystal's structure and ground state.", "Another structure of this formula, one from the Materials Project in space group P-1, lies 44 meV per atom below the crystal."]}, "run_times": {"this_property": ["r²SCAN DFPT Γ-point phonons, permittivity and Born charges with their ground state (27 atoms, 36 k-points): 18 min on 16 vCPUs (Intel Xeon)."]}}